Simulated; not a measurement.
{"formula": "La", "space_group": "P6_3/mmc", "property": "relaxed structure and ground state", "method": {"name": "AM05", "program": "VASP 6.6.1", "in_general": "The crystal is relaxed with density functional theory in VASP, a plane-wave PAW code, using AM05, a GGA functional, with spin. DFT starts from a learned potential's guess (PET-MAD or PET-OMat) where that lies near the starting structure, and from the starting structure too where the guess goes far. A few collinear magnetic orders are tried wherever a moment survives, and the relaxation keeps the starting symmetry unless such an order lowers it. All this is at 0 K, for perfectly ordered crystals, without zero-point energy, spin–orbit coupling, a Hubbard U or long-range dispersion forces. VASP gives the energies, forces and stresses, and our own optimiser moves the atoms and the cell, with the stress corrected for the finite cutoff."}, "notes": ["Formation energy: 0.000 eV per atom, from double hcp La (space group P6_3/mmc)."], "structure": {"cell": {"a": 3.681, "c": 11.776}, "sites": [["La", "2a", 0, 0, 0], ["La", "2c", "1/3", "2/3", 0.25]], "relaxed_in": "AM05", "starting_structure": "a measured one from the Crystallography Open Database", "before_relaxation": {"space_group": "P6_3/mmc", "cell": {"a": 3.77, "c": 12.159}, "sites": [["La", "2a", 0, 0, 0], ["La", "2c", "1/3", "2/3", 0.25]]}}, "values": {"volume_Å3_per_atom": 34.55, "density_g_per_cm3": 6.68, "formation_energy_eV_per_atom": 0.0, "band_gap_eV": 0.0, "magnetic_order": "none"}, "measured": ["Measured at an unlisted temperature: a = 3.770 Å and c = 12.159 Å (Wyckoff, Crystal Structures, volume 1, 1963; COD 9008525). The relaxed volume is 7.7% smaller."], "notes_on_the_results": {"notes": ["Relaxed La: space group P6_3/mmc, 4 atoms in the primitive cell, 34.55 Å³ per atom, 6.68 g/cm³", "Neighbours: La1 has 12 La (6 at 3.63 and 6 at 3.68 Å) [cuboctahedron]. La2 has 12 La (6 at 3.63 and 6 at 3.68 Å) [anticuboctahedron].", "Magnetism: no moments. No lower state came from starting with parallel or opposed spins.", "Band gap (AM05): none, so it is a metal. The density of states at the Fermi level, averaged over about 0.1 eV, is 1.62 per eV per atom."]}, "run_times": {"this_calculation": ["VASP, AM05 single point, 7 runs (light settings): from 13 s (4 atoms, 243 k-points) to 2.0 min (8 atoms, 150 k-points, spin-polarised) on 16 vCPUs, summing to 4.4 min.", "The learned potential PET-OMat, finite-difference Hessian to precondition DFT's relaxation, 2 runs (4 atoms): 10 to 12 s each on 4 vCPUs (AMD EPYC).", "VASP, AM05 relaxation, 2 runs (4 atoms, 4 steps): 1.7 min (192 k-points) and 1.7 min (1,125 k-points) on 16 vCPUs.", "VASP, AM05 single point with band energies (4 atoms, 484 k-points, bands at 90 k-points): 51 s on 16 vCPUs (Intel Xeon).", "Together these used 2.3 vCPU-hours."]}}